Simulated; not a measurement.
{"formula": "Ag5SbS4", "space_group": "Cmc2_1", "property": "dielectric response", "method": {"name": "r²SCAN perturbation theory, at 0 K", "program": "dft", "known_error": "In our tests against measurements, in r²SCAN, electronic permittivities over 5, in transition metals' compounds, were typically 16% too high (12 crystals), and static ones under 20 in those compounds were 13% off (10, mostly measured at room temperature)."}, "notes": ["In our tests on crystals that have gaps under 1.5 eV and no Pb or Bi, the electronic permittivity was up to 40% off.", "The indices and the reflectance, at normal incidence, hold well below the gap and above the vibrations, and the polarisability is by Clausius and Mossotti's relation. A single permittivity is a mean over directions, and the single index and the reflectance follow from the mean electronic permittivity. The principal indices are listed lowest first, and the birefringence is their spread.", "Tensors have x along a and y in the plane of a and b, and a Born tensor is that of the atom at its site's listed position, with a row for each direction of the field. An element's sites are numbered in the structure's order.", "The listed frequencies are harmonic, at Γ and transverse, with each degenerate set given once. Stability away from Γ wasn't calculated.", "The static permittivity is for a cell that keeps its shape, so it leaves out any part from a piezoelectric strain.", "The values leave out spin–orbit coupling.", "The remaining notes are on the crystal's structure and ground state.", "r²SCAN puts Cu's and Ag's filled d levels too high, so such a compound's gap is typically 0.6 to 1.1 eV too narrow, and can close."], "caution": "Some of these results are doubtful; see the notes after them.", "values": {"static_permittivity": 17.0, "electronic_permittivity": 8.71, "ionic_permittivity": 8.28, "refractive_index": 2.95, "principal_refractive_indices": [2.919, 2.927, 3.008], "birefringence": 0.089, "reflectance_below_the_gap": 0.244, "electronic_polarisability_Å3_per_formula_unit": 36.5, "static_permittivity_tensor": [[19.5, 0, 0], [0, 15.2, 0], [0, 0, 16.2]], "electronic_permittivity_tensor": [[9.05, 0, 0], [0, 8.57, 0], [0, 0, 8.52]], "born_charges_e": [{"site": "Ag1", "mean": 0.99, "tensor": [[1.19, 0, 0], [0, 0.95, -0.26], [0, -0.4, 0.84]]}, {"site": "Ag2", "mean": 1.2, "tensor": [[1.16, -0.1, 0.37], [-0.07, 1.21, 0.14], [0.21, 0.12, 1.24]]}, {"site": "Ag3", "mean": 1.21, "tensor": [[1.28, 0.1, 0.03], [-0.01, 1.04, -0.06], [-0.04, -0.09, 1.31]]}, {"site": "Sb", "mean": 2.5, "tensor": [[2.8, 0, 0], [0, 3.16, 0.05], [0, 0.2, 1.53]]}, {"site": "S1", "mean": -2.35, "tensor": [[-2.44, 0, 0], [0, -2.01, 0.12], [0, 0.15, -2.6]]}, {"site": "S2", "mean": -2.03, "tensor": [[-1.87, 0, 0], [0, -2.88, -0.48], [0, 0.16, -1.35]]}, {"site": "S3", "mean": -1.97, "tensor": [[-2.28, 0.35, 0.78], [0.45, -1.86, -0.19], [0.35, -0.01, -1.76]]}], "infrared_active_frequencies_cm-1": [13, 22, 28, 31, 38, 38, 46, 48, 53, 55, 57, 58, 62, 64, 68, 75, 78, 78, 87, 91, 95, 102, 104, 110, 117, 188, 195, 200, 207, 208, 210, 229, 233, 240, 242, 244, 249, 256, 261, 294, 295, 298, 335, 345], "permittivity_that_each_adds": [0.3, 1.21, 0.03, 0.61, 0.08, 0.78, 0.01, 0.06, 0.79, 0.07, 0.05, 0.13, 0.01, 0.01, 0.12, 0.16, 0.11, 0.05, 0.06, 0.03, 0.71, 0.04, 0.0, 0.01, 0.0, 0.04, 0.66, 0.17, 0.7, 0.0, 0.5, 0.04, 0.01, 0.11, 0.01, 0.02, 0.02, 0.0, 0.03, 0.21, 0.25, 0.01, 0.06, 0.0], "other_optical_frequencies_cm-1": [12, 26, 38, 42, 59, 65, 80, 107, 152, 204, 223, 256, 300], "highest_polar_longitudinal_frequency_cm-1": 345}, "structure": {"cell": {"a": 7.79, "b": 12.387, "c": 8.811}, "sites": [["Ag", "4a", 0, 0.1426, 0], ["Ag", "8b", 0.1927, 0.0592, 0.3485], ["Ag", "8b", 0.1845, 0.3776, 0.161], ["Sb", "4a", 0, 0.3267, 0.5645], ["S", "4a", 0, 0.0254, 0.6522], ["S", "4a", 0, 0.4843, 0.9713], ["S", "8b", 0.2318, 0.2659, 0.3974]], "relaxed_in": "r²SCAN", "starting_structure": "a measured one from the Crystallography Open Database"}, "ground_state": {"method": "r²SCAN", "program": "dft", "energy_above_hull_meV_per_atom": 8, "magnetic_order": "none"}, "notes_on_the_results": {"notes": ["The least direct gap is only 1.02 eV in r²SCAN, whose gaps are usually too narrow, so the electronic permittivity and the figures that grow with it may be too large. In our tests r²SCAN's ε∞ was 7% above measurement in GaAs, but 29% in Cu₂O, whose band edge has d states.", "Of the 8.28 that the ions add to the mean permittivity, 1.21 comes from the vibration at 22 cm⁻¹ (kinetic energy 88% Ag), 0.79 from that at 53 cm⁻¹ (74% Ag, 14% S and 11% Sb) and 0.78 from that at 38 cm⁻¹ (77% Ag and 15% Sb). The lowest vibration that adds 0.1 or more is at 13 cm⁻¹ (97% Ag), and adds 0.30. The polar vibrations' mean frequency, weighted by what each adds and taken over inverse squares, is 36 cm⁻¹.", "The lowest optical vibration's kinetic energy is 98% Ag, and the highest one's 88% S and 12% Sb.", "The lowest frequency is too near zero to tell whether the crystal would distort, since for such a vibration a real one under 20 cm⁻¹ can't be told from an imaginary one.", "The stiffness against its softest strain is too small, or too uncertain, to tell whether the structure is mechanically stable."]}, "run_times": {"this_property": ["r²SCAN DFPT Γ-point phonons, permittivity and Born charges with their ground state (20 atoms, 60 k-points, further k-points of its own for the field's response): 5.0 min on 16 vCPUs (AMD EPYC).", "r²SCAN DFPT Γ-point phonons with their ground state (20 atoms, 240 k-points): 7.7 min on 16 vCPUs (AMD EPYC).", "Together these used 3.4 vCPU-hours."]}}